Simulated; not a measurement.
{"formula": "La2RhPdAs2O2", "space_group": "P-4m2", "property": "plasma frequency and Fermi velocity", "method": {"name": "r²SCAN", "program": "The DFT code and BoltzTraP2 26.3.1", "known_error": "In our tests on 28 metals, its plasma frequencies missed the measured ones by 13% in the median and were mostly too high, most of all in the magnets Fe and FeSn, at 1.7 and 2.6 times the measured."}, "notes": ["BoltzTraP2 interpolated the bands from 354 irreducible k-points. The sums over the Fermi surface are at 300 K, without spin–orbit coupling. The plasma frequency is Drude's, unscreened. All electrons are taken to have one mean free path λ, which isn't calculated. Correlations that make electrons heavier are left out."], "values": {"plasma_frequency_eV": 3.72, "rms_fermi_velocity_1e5_m_per_s": 5.01, "resistivity_times_mean_free_path_1e-16_ohm_m2": 18.1, "lowest_plasma_frequency_eV": 0.39, "highest_plasma_frequency_eV": 4.55, "resistivity_times_mean_free_path_along_best_axis_1e-16_ohm_m2": 12.1, "resistivity_times_mean_free_path_along_worst_axis_1e-16_ohm_m2": null}, "structure": {"cell": {"a": 4.196, "c": 8.438}, "sites": [["La", "2g", 0, 0.5, 0.3619], ["Rh", "1a", 0, 0, 0], ["Pd", "1b", 0.5, 0.5, 0], ["As", "2g", 0, 0.5, 0.8475], ["O", "1c", 0.5, 0.5, 0.5], ["O", "1d", 0, 0, 0.5]], "relaxed_in": "r²SCAN", "starting_structure": "a calculated one from the Open Quantum Materials Database"}, "ground_state": {"method": "r²SCAN", "program": "dft", "energy_above_hull_meV_per_atom": 16, "magnetic_order": "none"}, "notes_on_the_results": {"notes": ["The plasma frequency is 4.55 eV in the ab plane and 0.39 along c, with a root mean square of 3.72. On their own k-mesh, these sums have 0.39 states per eV and atom at the Fermi level.", "The resistivity times λ is 12.1 × 10⁻¹⁶ Ω m² in the ab plane and 1400 along c, with a harmonic mean of 18.1. A product of over 999 isn't given as a value, since it is only rough, and the k-mesh's noise can make it far too low."]}, "run_times": {"this_property": ["r²SCAN single point with band energies, 2 runs (8 atoms, 294 k-points): 19 s (bands at 60 k-points) and 23 s (bands at 140 k-points) on 4 vCPUs (AMD EPYC).", "r²SCAN single point with band energies, 3 runs (8 atoms, 294 k-points): from 12 s (bands at 354 k-points) to 21 s (bands at 320 k-points) on 16 vCPUs (AMD EPYC), summing to 49 s.", "BoltzTraP2, band interpolation and Boltzmann transport, 3 runs (8 atoms, 4 bands): from 3 s (60 irreducible k-points) to 4 s (354 irreducible k-points) on 4 vCPUs (Intel Xeon), summing to 10 s.", "Together these used 17 vCPU-minutes."]}}